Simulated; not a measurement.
{"formula": "RhPt2B", "space_group": "Cm", "property": "Bader charges", "method": {"name": "r²SCAN, with Bader's analysis of the density", "program": "our DFT code", "known_error": "In our tests on over 100 crystals, our DFT code's and VASP's mean charges of an element differed by 0.01 e in the median, and by about 0.3 e at most, in perchlorates, where our DFT code's match a calculation with all the electrons."}, "notes": ["Sites are numbered by element in the order of the structure's list, and are given only where an element's atoms differ by 0.05 e or more.", "A Bader charge is not an oxidation state: in a salt it's usually smaller, and in an alloy it also counts how the atoms share the space.", "Our own script averages the atoms' charges, and gives any maximum of the density on a bond between two like atoms of a non-metal or metalloid to those atoms.", "Electrons between the atoms, as in an electride, count as an atom's unless the density has a maximum there.", "The values leave out spin–orbit coupling."], "structure": {"cell": {"a": 9.137, "b": 2.793, "c": 4.784, "beta": 121.23}, "sites": [["Rh", "2a", 0, 0, 0], ["Pt", "2a", 0.1808, 0, 0.6752], ["Pt", "2a", 0.3627, 0, 0.365], ["B", "2a", 0.6764, 0, 0.0187]], "relaxed_in": "r²SCAN", "starting_structure": "a calculated one from the Alexandria database"}, "values": {"mean_charges_e": {"Rh": 0.04, "Pt": -0.26, "B": 0.48}, "charges_of_unlike_sites_e": {"Pt1": -0.29, "Pt2": -0.23}, "mean_basin_volumes_Å3": {"Rh": 14.2, "Pt": 16.2, "B": 5.6}}, "ground_state": {"method": "r²SCAN", "program": "our DFT code", "energy_above_hull_meV_per_atom": 87, "magnetic_order": "none"}, "run_times": {"this_property": ["Our DFT code, r²SCAN single point with Bader charges (4 atoms, 4,480 k-points): 41 s on 16 vCPUs (Intel Xeon)."]}}